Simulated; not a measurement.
{"title": "C in place of P, by its depth in InP(001)-2×4 with mixed dimers", "sort": "surface segregation", "process": "epitaxy on InP from the vapour, or its doping, pretreatment or contamination", "equation": "C (deep) + P (shallow) → C (shallow) + P (deep)", "surface": "InP(001)-2×4 with mixed dimers: one In–P dimer on a whole layer of paired In atoms. It is clean.", "series": [{"series": "surface segregation, as the dopant changes (its sublattice: anion sites; crystal: InP; face: (001)-2×4 with mixed dimers; cover: none)", "what_changes": "the dopant", "here": "C"}, {"series": "surface segregation, as the crystal changes (dopant: C; its sublattice: anion sites; face: (001)-2×4 with mixed dimers; cover: none)", "what_changes": "the crystal", "here": "InP"}, {"series": "surface segregation, as the face changes (dopant: C; its sublattice: anion sites; crystal: InP; cover: none)", "what_changes": "the face", "here": "(001)-2×4 with mixed dimers"}], "method": {"slab": "The slab has 11 atomic layers, and was built at the bulk's r²SCAN+rVV10 lattice constants. Its lowest two layers are held, as is the underside's ending of H on three dangling bonds in four. The top's reconstruction and cover were chosen, and weren't tested against others. The dopant was relaxed from the lattice's sites. No other form, such as an interstitial, was searched for. For this record DFT relaxed all but the 56 held atoms of the slab's 188 (In₈₂P₈₁CH₂₄), in a periodic cell of 16.65 by 16.65 Å at 90° (2.77 nm²) that is 27.5 Å high.", "dft": "Plane-wave PAW DFT in our DFT code, with a cutoff of 510 eV (around which the plane waves fade out), the single k-point (0.25, 0.25), Gaussian smearing of 0.02 eV and a dipole correction. Structures were converged on r²SCAN+rVV10's own forces, to 0.03 eV/Å unless a doubt says otherwise, by our optimiser, in which a learned potential only chooses the next point. Each energy is then a single point with a search for lower electronic states, magnetic ones included. The values in HSE06-D3(BJ), rev-vdW-DF2 and RPBE are such single points on r²SCAN+rVV10's structures, and not those methods' own minima or saddles. RPBE has no dispersion term, so can put a state that dispersion binds, as it does a large adsorbed molecule, far too high.", "search": "Each slab was relaxed by DFT from the built lattice, with no search for rebuilt forms, so a lower form may exist.", "warnings": "The optimiser's points go through the program's interface for dynamics, which can warn of a trajectory's energy whenever the search jumps to an unrelated structure. A real change of electronic state at a given structure shows against its single point, and is then listed as a doubt."}, "known_errors": ["This sort of step missed our check against measurements. Against 6 measured segregation enthalpies on Si(001) and Ge(001), r²SCAN+rVV10 was off by 0.29 eV on average (53% of their mean size), and too low in 4. On the same structures the error was 0.30 eV (53%) in HSE06-D3(BJ), 0.26 eV (47%) in rev-vdW-DF2, 0.28 eV (51%) in RPBE. Of 9 differences over 0.3 eV between those cases, r²SCAN+rVV10 had the right sign in 8, and was off by 0.39 eV (72%) on average. The references are all one laboratory's, from growth that may not have reached equilibrium, and no compound was checked.", "On our structures, mostly of non-metals, VASP's single points repeated 133 of r²SCAN+rVV10's barriers to 0.008 eV on average (1% of their mean size), and 159 reaction energies to 0.012 eV (1%). A finer k-mesh moved such values by under 0.01 eV on average (under 1%), and by 0.17 eV at most.", "Segregation energies can depend more on the k-mesh than that average, where the dopant gives a carrier. A dopant can also give its carrier to the surface's own states, and its energy then needn't have levelled off by the deep reference's layer.", "Energies are electronic ones, extrapolated to no smearing, with no zero-point, thermal or entropy terms and no spin–orbit coupling. They hold for this slab and coverage, and the slab's size wasn't varied for this case."], "doubts": ["Some of these results are doubtful; see the notes after them."], "values": [{"quantity": "segregation energy to the top atomic layer", "definition": "The neutral slab's energy with the C atom there, less that with it in the seventh atomic layer, so it's negative where the shallower site is favoured. There is one C atom to 277 Å² of the face, so neither state is the dilute bulk's. Where a layer has several such sites, the lowest counts.", "eV": {"r²SCAN+rVV10": 0.39, "HSE06-D3(BJ)": 0.16, "rev-vdW-DF2": 0.58, "RPBE": 0.46}, "agreement": "The slab's 3 methods with dispersion agree on the sign, and span 0.42 eV, or 108% of r²SCAN+rVV10's value. RPBE, without dispersion, has the same sign as r²SCAN+rVV10."}, {"quantity": "segregation energy to the third atomic layer", "definition": "As for the value before, at this site.", "eV": {"r²SCAN+rVV10": -0.15, "HSE06-D3(BJ)": -0.3, "rev-vdW-DF2": -0.01, "RPBE": -0.13}, "agreement": "The slab's 3 methods with dispersion agree on the sign, and span 0.29 eV, or 193% of r²SCAN+rVV10's value. RPBE, without dispersion, has the same sign as r²SCAN+rVV10."}, {"quantity": "segregation energy to the fifth atomic layer", "definition": "As for the value before, at this site.", "eV": {"r²SCAN+rVV10": -0.18, "HSE06-D3(BJ)": -0.34, "rev-vdW-DF2": -0.07, "RPBE": -0.13}, "agreement": "The slab's 3 methods with dispersion agree on the sign, and span 0.27 eV, or 150% of r²SCAN+rVV10's value. RPBE, without dispersion, has the same sign as r²SCAN+rVV10."}], "notes": ["HSE06-D3(BJ)'s values are less sure, since the program warned of the state “C in the seventh atomic layer” (gap may close)."], "states": {"about": "All of these are r²SCAN+rVV10's, unless a key names another method. An atom's number is its place in the cell, and a bonded neighbour is any atom within about 1.3 times the sum of the covalent radii, which at a saddle can be a mere contact. Atoms' moments are Hirshfeld's. A slab's gap and edges are those of the whole thin slab at its k-points, surface states and underside included, so they aren't the material's own. Those points omit Γ, so they can overstate even the slab's gap, and serve only to compare states. The dipole is the whole cell's, and is positive where its positive end is on top.", "each": [{"state": "C in the top atomic layer", "formula": "In₈₂P₈₁CH₂₄", "forms_relaxed_by_dft": 1, "bonded_neighbours_Å": {"C3": "In14 2.19, In15 2.19, In2 2.21"}, "bader_charges_e": {"C3": -1.09}, "moments_muB": {"cell": 1.0, "C3": 0.71}, "gap_eV": {"r²SCAN+rVV10": 1.03, "HSE06-D3(BJ)": 1.35}, "band_edges_from_the_vacuum_eV": {"r²SCAN+rVV10": {"highest_filled": -4.58, "lowest_empty": -3.55}, "HSE06-D3(BJ)": {"highest_filled": -4.64, "lowest_empty": -3.29}}, "dipole_e_Å": 0.41, "positions_Å": "In2 8.39 7.51 21.27; C3 8.39 9.70 21.01; In14 6.54 10.34 20.02; In15 10.24 10.34 20.01"}, {"state": "C in the third atomic layer", "formula": "In₈₂P₈₁CH₂₄", "forms_relaxed_by_dft": 4, "bonded_neighbours_Å": {"C30": "In47 2.20, In14 2.22, In46 2.23, In10 2.23"}, "bader_charges_e": {"C30": -1.36}, "moments_muB": {"cell": 1.0, "In10": 0.2, "In2": 0.19, "In11": 0.13, "C30": 0.12}, "gap_eV": {"r²SCAN+rVV10": 0.5, "HSE06-D3(BJ)": 0.74}, "band_edges_from_the_vacuum_eV": {"r²SCAN+rVV10": {"highest_filled": -4.62, "lowest_empty": -4.12}, "HSE06-D3(BJ)": {"highest_filled": -4.67, "lowest_empty": -3.93}}, "dipole_e_Å": 0.35, "positions_Å": "In10 6.08 6.55 19.76; In14 6.49 10.16 19.79; C30 6.32 8.36 18.48; In46 4.44 8.35 17.29; In47 8.14 8.31 17.23"}, {"state": "C in the fifth atomic layer", "formula": "In₈₂P₈₁CH₂₄", "forms_relaxed_by_dft": 3, "bonded_neighbours_Å": {"C59": "In47 2.20, In43 2.20, In75 2.21, In74 2.21"}, "bader_charges_e": {"C59": -1.38}, "moments_muB": {"cell": 1.0, "In11": 0.17, "In10": 0.17, "In2": 0.16}, "gap_eV": {"r²SCAN+rVV10": 0.29, "HSE06-D3(BJ)": 0.59}, "band_edges_from_the_vacuum_eV": {"r²SCAN+rVV10": {"highest_filled": -4.56, "lowest_empty": -4.27}, "HSE06-D3(BJ)": {"highest_filled": -4.69, "lowest_empty": -4.1}}, "dipole_e_Å": 0.54, "positions_Å": "In43 8.39 4.47 16.93; In47 8.39 8.05 16.86; C59 8.39 6.24 15.62; In74 6.56 6.23 14.39; In75 10.22 6.25 14.39"}, {"state": "C in the seventh atomic layer", "formula": "In₈₂P₈₁CH₂₄", "forms_relaxed_by_dft": 2, "bonded_neighbours_Å": {"C94": "In74 2.21, In78 2.21, In110 2.21, In111 2.22"}, "bader_charges_e": {"C94": -1.37}, "moments_muB": {"cell": 0.73}, "gap_eV": {"r²SCAN+rVV10": 0.03, "HSE06-D3(BJ)": 0.04}, "dipole_e_Å": 0.33, "positions_Å": "In74 6.28 6.50 14.01; In78 6.31 10.14 14.02; C94 6.30 8.32 12.76; In110 4.48 8.33 11.51; In111 8.10 8.32 11.46"}]}, "notes_on_the_results": {"doubts": ["In at least one state a carrier lies partly on the slab's held underside, so the energies may differ from a thick crystal's.", "As DFT relaxed the state “C in the top atomic layer”, C3–In14 and C3–In15 formed."]}, "run_times": ["r²SCAN+rVV10 relaxation in our DFT code, with the learned potential PET-MAD choosing the steps, 10 runs (188 atoms): 988 to 4,508 s each on 32 vCPUs (AMD EPYC, Intel Xeon).", "r²SCAN+rVV10 single point in our DFT code, with a search for lower electronic states, 10 runs (188 atoms): 210 to 989 s each on 32 vCPUs (AMD EPYC, Intel Xeon).", "rev-vdW-DF2 single point in our DFT code, with a search for lower electronic states, 4 runs (188 atoms): 724 to 1,335 s each on 32 vCPUs (Intel Xeon).", "RPBE single point in our DFT code, with a search for lower electronic states, 4 runs (188 atoms): 125 to 631 s each on 32 vCPUs (AMD EPYC, Intel Xeon).", "HSE06-D3(BJ) single point in our DFT code, with a search for lower electronic states, 4 runs (188 atoms): 1,993 to 4,042 s each on 32 vCPUs (AMD EPYC 9755, Intel Xeon)."]}